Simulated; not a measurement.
{"formula": "RbAgSe4", "space_group": "P2_12_12_1", "property": "phonon spectrum", "method": {"name": "harmonic phonons by finite displacements in r²SCAN+rVV10", "program": "The DFT code for the forces and phonopy 4.13 for the interpolation, with our own scripts for the force constants and sums", "known_error": "In our tests of r²SCAN on insulators without moments, the highest optical frequency at Γ, without any longitudinal shift, was typically 1.3% from the measured one (91 crystals) and the entropy at 298 K 1.2% (62), with nine in ten within about 6 and 4%, but one soft polar mode was 30% too low."}, "notes": ["The force constants are from frozen waves at 8 distinct wavevectors, on a superlattice that is at least 11 Å across.", "The LO–TO splitting is from Born charges and ε∞ found by perturbation theory with r²SCAN.", "The optical frequencies at Γ are without the shift of the longitudinal modes.", "The sums over the modes are given whether or not the crystal survives to each temperature, and leave out anharmonicity and thermal expansion.", "An instability between the calculated wavevectors could be missed, as could a weak one to a uniform strain.", "The Debye temperature is that of a Debye spectrum with the same mean frequency, and can lie far from the usual one, which rests on the sound waves.", "The dispersion's lines are in the reciprocal axes of the conventional cell, and run from Γ up to the wave that doubles the primitive cell. A point with * is interpolated, which is least sure for the lowest branches, and can make a real mode imaginary. At ζ = 0 the longitudinal modes have their shift for that direction.", "Wavevectors q are in the reciprocal axes of the conventional cell.", "The remaining notes are on the crystal's structure and ground state.", "r²SCAN+rVV10 puts Cu's and Ag's filled d levels too high, so such a compound's gap is typically 0.6 to 1.1 eV too narrow, and can close."], "structure": {"cell": {"a": 5.765, "b": 8.852, "c": 13.274}, "sites": [["Rb", "4a", 0.1654, 0.055, 0.3388], ["Ag", "4a", 0.0353, 0.1349, 0.0661], ["Se", "4a", 0.0873, 0.5799, 0.9227], ["Se", "4a", 0.1301, 0.6825, 0.6153], ["Se", "4a", 0.135, 0.3626, 0.8168], ["Se", "4a", 0.1917, 0.8617, 0.1034]], "relaxed_in": "r²SCAN+rVV10", "starting_structure": "a measured one from the Crystallography Open Database"}, "values": {"has_imaginary_modes": false, "highest_frequency_cm-1": 253, "optical_frequencies_at_gamma_cm-1": [24, 27, 30, 31, 33, 37, 37, 42, 43, 44, 47, 48, 50, 52, 54, 56, 56, 59, 62, 70, 70, 72, 72, 73, 73, 80, 81, 82, 89, 92, 92, 93, 93, 94, 96, 98, 99, 119, 123, 123, 124, 126, 130, 130, 131, 138, 139, 148, 148, 156, 157, 158, 158, 159, 160, 164, 164, 217, 218, 219, 221, 237, 238, 240, 240, 245, 246, 248, 249], "highest_longitudinal_frequency_at_gamma_cm-1": 250, "frequencies_at_zone_boundary_cm-1": {"q = (0, 0, 1/2)": [16, 16, 18, 18, 28, 28, 33, 33, 36, 36, 42, 42, 46, 46, 50, 50, 52, 52, 55, 55, 60, 60, 67, 67, 74, 74, 75, 75, 81, 81, 86, 86, 93, 93, 94, 94, 97, 97, 98, 98, 121, 121, 124, 124, 127, 127, 133, 133, 139, 139, 148, 148, 157, 157, 158, 158, 160, 160, 164, 164, 217, 217, 220, 220, 238, 238, 240, 240, 246, 246, 249, 249], "q = (0, 1/2, 0)": [22, 22, 26, 26, 29, 29, 36, 36, 38, 38, 44, 44, 46, 46, 50, 50, 51, 51, 57, 57, 60, 60, 63, 63, 69, 69, 72, 72, 79, 79, 86, 86, 89, 89, 94, 94, 98, 98, 100, 100, 121, 121, 124, 124, 128, 128, 130, 130, 140, 140, 148, 148, 156, 156, 159, 159, 160, 160, 164, 164, 218, 218, 220, 220, 238, 238, 240, 240, 246, 246, 250, 250], "q = (0, 1/2, 1/2)": [24, 24, 27, 27, 30, 30, 34, 34, 40, 40, 44, 44, 47, 47, 48, 48, 54, 54, 56, 56, 58, 58, 62, 62, 69, 69, 72, 72, 81, 81, 84, 84, 91, 91, 93, 93, 99, 99, 100, 100, 121, 121, 124, 124, 128, 128, 130, 130, 140, 140, 148, 148, 156, 156, 159, 159, 160, 160, 164, 164, 218, 218, 220, 220, 238, 238, 240, 240, 245, 245, 250, 250], "q = (1/2, 0, 0)": [30, 30, 33, 33, 36, 36, 39, 39, 44, 44, 47, 47, 49, 49, 52, 52, 54, 54, 59, 59, 63, 63, 67, 67, 71, 71, 73, 73, 76, 76, 84, 84, 89, 89, 91, 91, 93, 93, 100, 100, 118, 118, 122, 122, 127, 127, 132, 132, 143, 143, 144, 144, 154, 154, 154, 154, 162, 162, 163, 163, 217, 217, 219, 219, 237, 237, 238, 238, 250, 250, 253, 253], "q = (1/2, 1/2, 0)": [31, 31, 34, 34, 38, 38, 39, 39, 42, 42, 47, 47, 47, 47, 51, 51, 52, 52, 60, 60, 63, 63, 63, 63, 68, 68, 79, 79, 81, 81, 82, 82, 89, 89, 90, 90, 94, 94, 100, 100, 118, 118, 124, 124, 128, 128, 128, 128, 142, 142, 143, 143, 154, 154, 155, 155, 163, 163, 163, 163, 218, 218, 218, 218, 238, 238, 238, 238, 251, 251, 252, 252], "q = (1/2, 0, 1/2)": [33, 33, 34, 34, 36, 36, 37, 37, 47, 47, 47, 47, 49, 49, 50, 50, 54, 54, 55, 55, 62, 62, 65, 65, 72, 72, 76, 76, 78, 78, 80, 80, 89, 89, 90, 90, 96, 96, 99, 99, 120, 120, 121, 121, 128, 128, 131, 131, 143, 143, 144, 144, 154, 154, 154, 154, 163, 163, 163, 163, 217, 217, 219, 219, 238, 238, 238, 238, 251, 251, 253, 253], "q = (1/2, 1/2, 1/2)": [33, 33, 33, 33, 38, 38, 38, 38, 45, 45, 45, 45, 50, 50, 50, 50, 54, 54, 54, 54, 63, 63, 63, 63, 74, 74, 74, 74, 82, 82, 82, 82, 89, 89, 89, 89, 97, 97, 97, 97, 121, 121, 121, 121, 128, 128, 128, 128, 143, 143, 143, 143, 154, 154, 154, 154, 163, 163, 163, 163, 218, 218, 218, 218, 238, 238, 238, 238, 251, 251, 251, 251]}, "dispersion_cm-1": {"(ζ, 0, 0)": {"ζ = 0": [0, 0, 0, 24, 27, 30, 31, 33, 37, 38, 42, 43, 44, 47, 48, 49, 53, 54, 56, 56, 59, 62, 70, 70, 72, 72, 73, 74, 80, 81, 82, 89, 92, 92, 93, 94, 95, 96, 98, 99, 119, 123, 123, 124, 126, 130, 131, 132, 138, 139, 148, 148, 156, 157, 158, 158, 159, 160, 164, 165, 217, 218, 219, 221, 237, 238, 240, 240, 245, 248, 249, 250], "ζ = 1/4*": [18, 22, 29, 32, 33, 37, 38, 40, 42, 43, 45, 46, 47, 49, 49, 52, 54, 54, 58, 59, 60, 60, 64, 65, 69, 70, 72, 72, 76, 78, 82, 87, 91, 92, 92, 94, 95, 96, 98, 101, 118, 119, 122, 124, 127, 129, 132, 132, 139, 140, 147, 148, 154, 155, 156, 157, 161, 161, 164, 164, 217, 218, 219, 220, 237, 237, 239, 239, 248, 250, 251, 251], "ζ = 1/2": [30, 30, 33, 33, 36, 36, 39, 39, 44, 44, 47, 47, 49, 49, 52, 52, 54, 54, 59, 59, 63, 63, 67, 67, 71, 71, 73, 73, 76, 76, 84, 84, 89, 89, 91, 91, 93, 93, 100, 100, 118, 118, 122, 122, 127, 127, 132, 132, 143, 143, 144, 144, 154, 154, 154, 154, 162, 162, 163, 163, 217, 217, 219, 219, 237, 237, 238, 238, 250, 250, 253, 253]}, "(0, ζ, 0)": {"ζ = 0": [0, 0, 0, 24, 27, 30, 31, 33, 37, 38, 42, 43, 44, 47, 48, 49, 53, 53, 56, 57, 59, 63, 70, 70, 72, 73, 73, 74, 81, 81, 82, 89, 92, 92, 93, 93, 94, 97, 98, 99, 119, 123, 123, 124, 126, 130, 131, 131, 138, 139, 148, 148, 156, 157, 158, 159, 159, 162, 164, 164, 217, 218, 219, 221, 237, 239, 240, 240, 245, 246, 249, 250], "ζ = 1/4*": [13, 14, 21, 26, 29, 30, 32, 33, 35, 39, 41, 44, 45, 47, 48, 49, 54, 55, 55, 56, 58, 62, 66, 68, 70, 72, 73, 73, 79, 79, 84, 88, 89, 91, 93, 94, 96, 98, 99, 100, 120, 122, 123, 124, 127, 130, 131, 131, 139, 140, 148, 148, 155, 157, 158, 159, 159, 162, 164, 164, 218, 218, 219, 221, 237, 239, 240, 240, 245, 246, 250, 250], "ζ = 1/2": [22, 22, 26, 26, 29, 29, 36, 36, 38, 38, 44, 44, 46, 46, 50, 50, 51, 51, 57, 57, 60, 60, 63, 63, 69, 69, 72, 72, 79, 79, 86, 86, 89, 89, 94, 94, 98, 98, 100, 100, 121, 121, 124, 124, 128, 128, 130, 130, 140, 140, 148, 148, 156, 156, 159, 159, 160, 160, 164, 164, 218, 218, 220, 220, 238, 238, 240, 240, 246, 246, 250, 250]}, "(0, 0, ζ)": {"ζ = 0": [0, 0, 0, 24, 28, 30, 31, 33, 37, 37, 42, 43, 45, 47, 48, 49, 53, 53, 56, 56, 59, 62, 70, 70, 72, 73, 73, 75, 80, 81, 82, 90, 92, 93, 93, 94, 96, 96, 98, 101, 119, 123, 123, 124, 126, 130, 130, 133, 138, 139, 148, 149, 156, 157, 158, 158, 159, 160, 164, 164, 217, 218, 219, 221, 237, 238, 240, 240, 245, 246, 248, 249], "ζ = 1/4*": [8, 9, 15, 22, 25, 31, 32, 33, 35, 38, 41, 42, 46, 47, 49, 51, 53, 53, 54, 56, 56, 64, 66, 69, 73, 74, 75, 75, 81, 82, 82, 89, 92, 93, 93, 95, 95, 96, 98, 99, 120, 122, 123, 124, 126, 128, 132, 133, 138, 139, 148, 149, 156, 157, 158, 158, 160, 160, 164, 164, 217, 218, 219, 220, 237, 238, 240, 240, 245, 246, 248, 249], "ζ = 1/2": [16, 16, 18, 18, 28, 28, 33, 33, 36, 36, 42, 42, 46, 46, 50, 50, 52, 52, 55, 55, 60, 60, 67, 67, 74, 74, 75, 75, 81, 81, 86, 86, 93, 93, 94, 94, 97, 97, 98, 98, 121, 121, 124, 124, 127, 127, 133, 133, 139, 139, 148, 148, 157, 157, 158, 158, 160, 160, 164, 164, 217, 217, 220, 220, 238, 238, 240, 240, 246, 246, 249, 249]}}, "density_of_states": {"bin_width_cm-1": 20, "percent_of_modes": [1, 11, 17, 12, 14, 2, 11, 10, 5, 0, 5, 6, 6]}, "mean_frequency_cm-1": 113, "mean_frequency_by_element_cm-1": {"Rb": 68, "Ag": 82, "Se": 132}, "debye_temperature_of_the_mean_frequency_K": 217, "widest_gap_cm-1": 52, "branch_groups": [{"branches": 40, "range_cm-1": [0, 102], "kinetic_energy_percent": {"Se": 50, "Rb": 29, "Ag": 21}}, {"branches": 20, "range_cm-1": [117, 165], "kinetic_energy_percent": {"Se": 80, "Ag": 17}}, {"branches": 4, "range_cm-1": [217, 221], "kinetic_energy_percent": {"Se": 99}}, {"branches": 8, "range_cm-1": [237, 253], "kinetic_energy_percent": {"Se": 100}}], "zero_point_energy_meV_per_atom": 21.0, "vibrational_free_energy_meV_per_atom": {"50 K": 19, "100 K": 11, "200 K": -19, "298 K": -61, "600 K": -233, "1000 K": -520}, "vibrational_entropy_J_per_K_mol_atoms": {"50 K": 9.6, "100 K": 20.9, "200 K": 35.9, "298 K": 45.4, "600 K": 62.6, "1000 K": 75.2}, "isochoric_heat_capacity_J_per_K_mol_atoms": {"50 K": 12.9, "100 K": 19.6, "200 K": 23.2, "298 K": 24.1, "600 K": 24.7, "1000 K": 24.9}, "isochoric_specific_heat_at_298_K_J_per_g_K": 0.284, "mean_on_site_force_constant_N_per_m": {"Rb": 27, "Ag": 57, "Se": 105}, "rms_displacement_along_one_axis_at_298_K_Å": {"Rb": 0.17, "Ag": 0.167, "Se": 0.146}, "rms_displacement_along_one_axis_at_0_K_Å": {"Rb": 0.058, "Ag": 0.052, "Se": 0.05}, "rms_displacement_by_axis_at_298_K_Å": {"Rb": {"a": 0.171, "b": 0.182, "c": 0.157}, "Ag": {"a": 0.135, "b": 0.174, "c": 0.188}, "Se": {"a": 0.138, "b": 0.145, "c": 0.154}}}, "ground_state": {"method": "r²SCAN+rVV10", "program": "dft", "energy_above_hull_meV_per_atom": 0, "magnetic_order": "none"}, "notes_on_the_results": {"notes": ["The zone's boundary is listed only where a wave doubles the cell. The softest mode there has 63% of its kinetic energy on Se, 22% on Ag and 15% on Rb, and moves the atoms mostly along a."]}, "run_times": {"this_property": ["r²SCAN+rVV10 single point, 166 runs: from 19 s (24 atoms, 48 k-points) to 2.5 min (48 atoms, 24 k-points) on 16 vCPUs, summing to 2.5 h.", "r²SCAN DFPT permittivity and Born charges with their ground state (24 atoms, 36 k-points, further k-points of its own for the field's response): 2.2 min on 16 vCPUs (AMD EPYC).", "phonopy, phonon spectrum and thermal properties from given force constants (24 atoms): 4 s on 4 vCPUs (AMD EPYC).", "phonopy, phonon density of states from given force constants (24 atoms): 3 s on 4 vCPUs (AMD EPYC).", "phonopy, phonon dispersion from given force constants (24 atoms): 2 s on 4 vCPUs (AMD EPYC).", "Together these used 40 vCPU-hours."]}}